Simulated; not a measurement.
{"formula": "C24H18Cl4N2O8", "space_group": "P-1", "property": "relaxed structure and formation energy", "method": {"name": "r²SCAN+rVV10", "program": "dft", "known_error": "On molecular and organic crystals with hydrogen in our tests, none with a Hubbard U, it put 14 formation energies 0.1 eV per atom below their measured enthalpies, and made volumes 5% too small, on average. Its competing phases and elements may have used any of our builds. Put on one zero, their energies agreed within 0.13 meV per atom in nine of ten, but about one magnetic run in fifty ended in another state."}, "notes": ["The hull is built from a list of measured and predicted phases of these elements, in the same method. Most of those were relaxed by a learned potential and then loosely by DFT, which in a few left the potential's cell as it was.", "The formation energy leaves out zero-point energy, which matters with so much hydrogen, and in our tests those of compounds rich in N–H bonds lay 0.06 to 0.19 eV per atom below their measured enthalpies.", "The cohesive energy is relative to free atoms, and not to free molecules.", "An organic compound can lie far above the hull and still keep, since its bonds change only over high barriers.", "The groups are judged by their atoms' distances, and leave out bonds to metals.", "A label such as C1 counts that element's sites, in the structure's order.", "The formation energy is relative to graphite, H₂ molecules, O₂ molecules, N₂ molecules and Cl₂ molecules.", "Our list of phases has no other structure of this formula, so none was compared."], "caution": "Some of these results are doubtful; see the notes after them.", "values": {"formation_energy_eV_per_atom": -0.299, "energy_above_hull_meV_per_atom": 290, "cohesive_energy_eV_per_atom": 5.03, "band_gap_eV": 0.83, "gap_is_direct": false, "least_direct_gap_eV": 0.86, "density_g_per_cm3": 1.75, "volume_Å3_per_atom": 10.23, "magnetic_order": "none", "covalent_groups_of_non_metals_per_formula_unit": {"C6H8N": 2, "C6Cl2O4": 1, "C6H2Cl2O4": 1}, "dimensions_of_bonding": 0, "is_polar": false, "nearest_neighbours_Å": {"H–O": 1.03, "H–N": 1.04, "C–H": 1.08, "C–O": 1.22, "C–C": 1.36, "C–Cl": 1.72}, "neighbours": {"C1": "3 H at 1.09 Å and 1 C at 1.49 Å", "C2, C4, C5 and C7": "1 O at 1.22 to 1.30 Å and 2 C at 1.36 to 1.54 Å", "C3 and C11": "1 H at 1.08 Å, 1 N at 1.33 Å and 1 C at 1.38 Å (N–C–C 120 to 121°)", "C6": "3 C (1 at 1.38, 1 at 1.40 and 1 at 1.49 Å)", "C8 and C9": "2 C at 1.36 to 1.44 Å (123° apart) and 1 Cl at 1.72 to 1.74 Å", "C10 and C12": "1 H at 1.09 Å and 2 C at 1.38 to 1.40 Å (C–C–C 119 to 121°)", "H1, H2, H3, H6, H7, H8 and H9": "1 C at 1.08 to 1.09 Å", "H4": "1 O at 1.03 Å, facing 1 O at 1.55 Å (O–H···O 156°)", "H5": "1 N at 1.04 Å, facing 1 O at 1.89 Å (N–H···O 138°)", "O1, O2 and O3": "1 C at 1.22 to 1.26 Å", "O4": "1 H at 1.03 Å and 1 C at 1.30 Å", "N": "1 H at 1.04 Å and 2 C at 1.33 Å (C–N–C 123°)", "Cl1 and Cl2": "1 C at 1.72 to 1.74 Å"}, "lowest_mixture_of_other_formulas": [{"formula": "C", "share_of_atoms": 0.393}, {"formula": "NH4Cl", "space_group": "P-43m", "share_of_atoms": 0.214, "formation_energy_eV_per_atom": -0.706, "structure_is_from": "the Materials Project"}, {"formula": "(H3O)Cl·2H2O", "space_group": "Cc", "share_of_atoms": 0.196, "formation_energy_eV_per_atom": -1.036, "structure_is_from": "the Materials Project"}, {"formula": "CO2", "space_group": "Pa-3", "share_of_atoms": 0.107, "formation_energy_eV_per_atom": -1.384, "structure_is_from": "the Materials Project"}, {"formula": "(H3O)Cl", "space_group": "R3m", "share_of_atoms": 0.089, "formation_energy_eV_per_atom": -0.969, "structure_is_from": "the Materials Project"}], "energy_above_that_mixture_meV_per_atom": 290}, "structure": {"cell": {"a": 4.975, "b": 9.325, "c": 13.137, "alpha": 96.86, "beta": 100.05, "gamma": 104.4}, "sites": [["C", "2i", 0.0172, 0.388, 0.3719], ["C", "2i", 0.0487, 0.0942, 0.9212], ["C", "2i", 0.0918, 0.5536, 0.2382], ["C", "2i", 0.1154, 0.8715, 0.994], ["C", "2i", 0.1379, 0.0205, 0.4123], ["C", "2i", 0.141, 0.4314, 0.2808], ["C", "2i", 0.1371, 0.1003, 0.5978], ["C", "2i", 0.1508, 0.9684, 0.9198], ["C", "2i", 0.2598, 0.1156, 0.5132], ["C", "2i", 0.3067, 0.3526, 0.235], ["C", "2i", 0.3682, 0.5234, 0.1142], ["C", "2i", 0.4227, 0.3989, 0.1515], ["H", "2i", 0.0365, 0.3793, 0.733], ["H", "2i", 0.1057, 0.7298, 0.645], ["H", "2i", 0.1225, 0.5438, 0.6093], ["H", "2i", 0.1531, 0.1596, 0.7496], ["H", "2i", 0.1548, 0.6843, 0.1248], ["H", "2i", 0.1852, 0.4023, 0.4412], ["H", "2i", 0.3428, 0.2537, 0.2648], ["H", "2i", 0.4505, 0.5724, 0.0518], ["H", "2i", 0.4498, 0.6624, 0.885], ["O", "2i", 0.0796, 0.1867, 0.8586], ["O", "2i", 0.2063, 0.7592, 0.9964], ["O", "2i", 0.2431, 0.0308, 0.3351], ["O", "2i", 0.2454, 0.1888, 0.6877], ["N", "2i", 0.2034, 0.5949, 0.1574], ["Cl", "2i", 0.3458, 0.9341, 0.8267], ["Cl", "2i", 0.428, 0.7472, 0.4769]], "relaxed_in": "r²SCAN+rVV10", "before_relaxation": {"source": "a measured one from the Crystallography Open Database", "space_group": "P-1", "cell": {"a": 5.037, "b": 9.364, "c": 13.349, "alpha": 97.67, "beta": 98.58, "gamma": 103.66}, "sites": [["C", "2i", 0.0083, 0.3904, 0.3694], ["C", "2i", 0.0472, 0.0917, 0.9212], ["C", "2i", 0.0863, 0.5577, 0.2396], ["C", "2i", 0.1184, 0.8727, 0.9947], ["C", "2i", 0.133, 0.0236, 0.4125], ["C", "2i", 0.1336, 0.435, 0.2793], ["C", "2i", 0.1347, 0.0972, 0.5975], ["C", "2i", 0.1536, 0.9685, 0.9209], ["C", "2i", 0.2535, 0.1151, 0.5135], ["C", "2i", 0.2987, 0.3559, 0.232], ["C", "2i", 0.3619, 0.5282, 0.1155], ["C", "2i", 0.4148, 0.403, 0.15], ["H", "2i", 0.031, 0.384, 0.7349], ["H", "2i", 0.095, 0.708, 0.6454], ["H", "2i", 0.115, 0.545, 0.6143], ["H", "2i", 0.154, 0.16, 0.745], ["H", "2i", 0.155, 0.68, 0.1351], ["H", "2i", 0.157, 0.403, 0.4291], ["H", "2i", 0.333, 0.268, 0.2566], ["H", "2i", 0.437, 0.574, 0.0655], ["H", "2i", 0.468, 0.645, 0.8812], ["O", "2i", 0.0735, 0.1822, 0.8581], ["O", "2i", 0.2103, 0.7616, 0.9966], ["O", "2i", 0.2364, 0.0385, 0.3362], ["O", "2i", 0.241, 0.1827, 0.6875], ["N", "2i", 0.1975, 0.6, 0.1597], ["Cl", "2i", 0.3489, 0.9316, 0.8284], ["Cl", "2i", 0.4411, 0.7483, 0.4771]]}}, "measured": ["Measured at 100 K: a = 5.037 Å, b = 9.364 Å, c = 13.349 Å, α = 97.67°, β = 98.58° and γ = 103.66° (Adam et al., CrystEngComm, 2010; COD 7211686). The relaxed volume is 3.8% smaller. In the measured cell, the relaxed fractional coordinates put every atom but H within 0.09 Å of its measured place, and every H within 0.21 Å. A measured place of H is often rough, above all where it was found with X-rays, which hardly see H and put it too near the atom that it is bonded to."], "notes_on_the_results": {"notes": ["DFT reaches this structure both by itself and after a learned potential has taken the relaxation's first steps. No distortion of lower symmetry was looked for, except any that an order of spins or orbitals brings, so the crystal may be unstable against one.", "The strongest bonds, judged by their lengths, form separate C₆H₈N, C₆H₂O₄Cl₂ and C₆O₄Cl₂ groups, and the shortest contact between those is H–O at 1.55 Å. Between atoms other than H it is O–O at 2.52 Å.", "No moments survive from a start with parallel spins.", "The band gap is indirect, from a point near k = (−0.42, 0.44, 0.47) to the zone-boundary point k = (0, 0.5, −0.5). The least direct gap lies at a point near k = (−0.37, 0.45, 0.46). Here k is in the reciprocal axes of the conventional cell.", "In our tests on crystals of molecules, so narrow a gap in r²SCAN+rVV10 was typically 25 to 40% narrower than HSE06's, which may itself be too narrow."]}, "run_times": {"relaxation_and_ground_state": ["The learned potential PET-MAD, first guess at the structure, which DFT may not use (56 atoms): 39 s on 4 vCPUs (AMD EPYC).", "r²SCAN+rVV10 single point, 2 runs (56 atoms, 20 k-points, spin-polarised): 15 to 24 s each on 16 vCPUs (AMD EPYC).", "r²SCAN+rVV10 relaxation, 5 runs (56 atoms): from 12 s (30 k-points, 2 steps) to 45 s (30 k-points, 15 steps) on 16 vCPUs (AMD EPYC), summing to 2.1 min.", "r²SCAN+rVV10 single point with band energies, 2 runs (56 atoms, 48 k-points): 26 s (bands at 143 k-points) and 35 s (bands at 37 k-points) on 16 vCPUs.", "Together these used 63 vCPU-minutes."]}}